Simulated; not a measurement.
{"property": "adsorption energy beyond DFT", "adsorbate": "WF6", "adsorbate_name": "tungsten hexafluoride", "adsorbate_formula": "F6W", "surface": "bare α-Al₂O₃(0001)", "series": ["Adsorption of compounds of W on bare α-Al₂O₃(0001), changing the ligands", "Adsorption of the compounds MF6 on bare α-Al₂O₃(0001), changing the central atom M", "Adsorption of WF6 on bare oxides, changing the oxide", "Adsorption of WF6 on bare Al₂O₃, changing its form and face", "Adsorption of WF6 on α-Al₂O₃(0001), changing how the surface is ended"], "definition": "The energy of the slab with one adsorbate, less those of the relaxed clean slab and the free adsorbate, so that a negative one means binding. It has no zero-point, thermal or spin–orbit term.", "slab": "The slab was cut from the bulk crystal, with 4 Al–O₃–Al layers, of which the lowest is held. Its back is bare and relaxed. Its cell has 56 Al and 84 O, and one adsorbate on one side, which is 0.73 per nm².", "structures": "A value beyond DFT is from single points on r²SCAN+rVV10's lattice and structures, and not at its own minimum. The structure with the adsorbate is the lowest found in which it stays whole, from poses that learned potentials proposed. Its W is bonded to 1 O of the surface; 2 of its F are each bonded to 1 Al of the surface. Within the slab 1 Al–O bond opened.", "methods": {"RPA": "Exact exchange and the RPA's correlation on PBEsol's orbitals, with PAW, cutoffs of 570 eV for the orbitals and 200 eV for the response, and the DFT code's own corrections for that cutoff and for the mesh. It takes the whole slab, without spin, in a cell 22 Å high, with the Γ point, and the free adsorbate in a box. rSE adds renormalised single excitations.", "the functionals": "Plane-wave PAW DFT, with a dipole correction and Gaussian smearing of 0.01 eV, extrapolated to none. r²SCAN+rVV10 relaxed the slabs at a cutoff of 570 eV with the Γ point. rev-vdW-DF2, RPBE-D3, HSE06-D3 and ωB97M-V are self-consistent single points on those structures, at 510 eV (570 for ωB97M-V). D3 is the dftd3 library's, with zero damping for RPBE and Becke–Johnson damping for HSE06. The free adsorbate is in a box, at Γ. The DFT code's cutoffs are the middle of a smooth edge, and its single points have its search for lower electronic states. The slab's runs have no spin, and that with the adsorbate was tested for a magnetic state."}, "known_errors": {"beyond DFT": "This sort of face and adsorbate is unchecked against measurements. Against 25 measured energies of small molecules on bare MgO, TiO₂ and ZnO, RPA+rSE erred by 0.15 eV (24%) on average, nearly all by binding too strongly, which met our marks; RPA erred by 0.09 eV (15%) on average, which met our marks; r²SCAN+rVV10 erred by 0.12 eV (20%) in the same cases. rSE can overshoot in bonds to a metal with an empty d shell, as it did by 0.23 eV (29%) against 13 measurements on TiO₂. In 76 adsorptions on covalent faces, mostly weak ones (with a median of 0.4 eV), correcting a cluster to CCSD(T) moved RPA+rSE by 0.03 eV (6%) on average, and the RPA alone lay 0.09 eV (17%) from the result. In tests of convergence alone, a finer mesh or a higher response cutoff moved the RPA by 0.01 eV (1%) on average.", "the functionals": "Against 25 measured energies of small molecules on bare MgO, TiO₂ and ZnO, r²SCAN+rVV10 passed our check. It missed them by 0.12 eV on average (20% of their mean), always binding too strongly, and changes between like cases by 0.08 eV (23%). The other methods' errors in the energies were 9% in rev-vdW-DF2, 17% in RPBE-D3, 24% in HSE06-D3 and 19% in ωB97M-V. None of those adsorbates had F or W, so this case counts as unchecked. In 76 adsorptions of molecules on silicon and, less often, its oxide and nitride, mostly weak ones, the mean differences from our values corrected to CCSD(T) were 8% (0.05 eV) for r²SCAN+rVV10, 10% for rev-vdW-DF2, 12% for ωB97M-V, 15% for RPBE-D3 and 17% for HSE06-D3. In 70 random cases, two searches that were at least as thorough as this one differed by over 0.05 eV in five (by up to 1.2 eV, or about 50%), and in a sixth only one of them found a minimum with the molecule whole. So a lower structure is missed in a few per cent or more. In 25 cases, 1.3 to 2 times the area moved the energy by 0.02 eV on average (1%), and 0.19 at most. In 27 cases on nine crystalline faces, a slab half as thick again moved it by 0.01 eV on average (1%) and 0.08 at most, but on rutile TiO₂(110) the thickness moved it by up to 0.3 eV (12%)."}, "notes": ["In r²SCAN+rVV10 the search also met a lower product of a reaction, so the whole adsorbate is at best metastable."], "doubts": ["Some of these results are doubtful; see the notes after them."], "adsorption_energy_eV": {"RPA+rSE": -1.89, "RPA": -1.93, "r²SCAN+rVV10": -2.2, "rev-vdW-DF2": -1.85, "RPBE-D3": -1.67, "HSE06-D3": -2.06, "ωB97M-V": -2.13}, "agreement": "All the methods agree on the sign.", "parts_of_RPA+rSE_eV": {"without_correlation": -1.44, "RPA_correlation": -0.49, "single_excitations": 0.04}, "structure": {"about": "In Å, from the slab's nearest atom, with z along the outward normal.", "cell_ang": [[12.576, 0.0, 0.0], [-6.288, 10.891, 0.0], [0.0, 0.0, 28.0]], "adsorbate": ["W 2.34 -0.27 1.79", "F 1.83 -2.03 2.09", "F 3.89 0.70 2.06", "F 1.98 -0.18 3.60", "F 0.12 -0.30 1.72", "F 4.01 -1.48 1.40", "F 1.68 1.47 1.79"], "nearest_atoms_of_the_slab": ["Al 0.00 0.00 0.00", "Al 4.66 -1.64 -0.27", "O 1.85 -0.39 0.00", "O 3.39 -2.65 -0.86", "O 4.42 0.00 -0.77", "O 2.56 1.99 -0.74", "O -1.04 -1.11 -0.75", "O -0.06 1.55 -0.70", "O 6.23 -2.21 -0.70", "O 0.90 -3.02 -0.76", "Al 3.84 3.06 -0.51", "Al 2.97 0.49 -1.63", "O 5.39 2.45 -0.71", "O 0.90 4.00 -0.70", "Al 1.11 2.50 -1.82", "Al 1.13 -4.69 -0.54", "O -2.68 0.88 -0.69", "Al 2.05 -2.29 -2.08"]}, "notes_on_the_results": {"doubts": ["It counts as whole, but has 1 W–F bond stretched by over 18%, and so has gone part of the way to a reaction."]}, "run_times": ["the RPA on PBEsol's orbitals, in the DFT code, 2 runs (140 to 147 atoms): 66 to 74 s each on one H200.", "the RPA on PBEsol's orbitals, for the free adsorbate, in the DFT code (7 atoms): 30 s on one H200."]}